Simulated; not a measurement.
{"formula": "Li2O", "space_group": "Fm-3m", "property": "relaxed structure and ground state", "method": {"name": "MS2", "program": "VASP 6.6.1", "in_general": "The crystal is relaxed with density functional theory in VASP, a plane-wave PAW code, using MS2, a meta-GGA functional, with spin. DFT starts from a learned potential's guess (PET-MAD or PET-OMat) where that lies near the starting structure, and from the starting structure too where the guess goes far. A few collinear magnetic orders are tried wherever a moment survives, and the relaxation keeps the starting symmetry unless such an order lowers it. All this is at 0 K, for perfectly ordered crystals, without zero-point energy, spin–orbit coupling, a Hubbard U or long-range dispersion forces. VASP gives the energies, forces and stresses, and our own optimiser moves the atoms and the cell, with the stress corrected for the finite cutoff. In our tests, runs on one structure settled in states up to 0.17 eV per atom apart, and volumes were up to 8% too small."}, "values": {"volume_Å3_per_atom": 7.87, "density_g_per_cm3": 2.1, "formation_energy_eV_per_atom": -1.885, "band_gap_eV": 5.37, "least_direct_gap_eV": 5.86, "magnetic_order": "none"}, "structure": {"cell": {"a": 4.554}, "sites": [["Li", "8c", 0.25, 0.25, 0.25], ["O", "4a", 0, 0, 0]], "relaxed_in": "MS2", "starting_structure": "a measured one from the Crystallography Open Database", "before_relaxation": {"space_group": "Fm-3m", "cell": {"a": 4.614}, "sites": [["Li", "8c", 0.25, 0.25, 0.25], ["O", "4a", 0, 0, 0]]}}, "measured": ["Measured at an unlisted temperature: a = 4.614 Å (David et al., Journal of the American Chemical Society, 2007; COD 4121514). The relaxed volume is 3.9% smaller."], "notes_on_the_results": {"notes": ["Relaxed Li₂O: space group Fm-3m, 3 atoms in the primitive cell, 7.87 Å³ per atom, 2.10 g/cm³", "Neighbours: Li has 4 O at 1.97 Å [LiO₄ tetrahedron]. O has 8 Li at 1.97 Å [OLi₈ cube]. The shortest Li–Li distance is 2.28 Å.", "Formation energy: −1.885 eV per atom, from bcc Li (space group Im-3m) and O₂ molecules.", "Magnetism: no moments survive from a start with parallel spins.", "Band gap (MS2): 5.37 eV, indirect, from Γ to X. The least direct gap is 5.86 eV, at Γ."]}, "run_times": {"this_calculation": ["VASP, MS2 single point, 2 runs (3 atoms): 19 s (9×9×9 k-mesh) and 24 s (6×6×6 k-mesh, spin-polarised, light settings) on 4 vCPUs (AMD EPYC).", "The learned potential PET-OMat, finite-difference Hessian to precondition DFT's relaxation (3 atoms): 9 s on 4 vCPUs (AMD EPYC).", "VASP, MS2 relaxation (3 atoms, 6×6×6 k-mesh, 3 steps): 43 s on 4 vCPUs (AMD EPYC).", "VASP, MS2 single point with band energies (3 atoms, 7×7×7 k-mesh, bands at 121 k-points): 64 s on 4 vCPUs (AMD EPYC).", "Together these used 11 vCPU-minutes."]}}